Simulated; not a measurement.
{"formula": "LiInTe2", "space_group": "I-42d", "property": "relaxed structure and ground state", "method": {"name": "HSEsol", "program": "dft", "in_general": "The crystal is relaxed with density functional theory in a plane-wave PAW code, using HSEsol, a hybrid of PBEsol with a quarter of exact exchange at short range, with spin. DFT starts from a learned potential's guess (PET-MAD or PET-OMat) where that lies near the starting structure, and from the starting structure too where the guess goes far. A few collinear magnetic orders are tried wherever a moment survives, and the relaxation keeps the starting symmetry unless such an order lowers it. All this is at 0 K, for perfectly ordered crystals, without zero-point energy, spin–orbit coupling, a Hubbard U or long-range dispersion forces. Here r²SCAN relaxes each crystal first and searches its magnetic orders. HSEsol then relaxes it again on a coarser k-mesh, and its energy is corrected to the usual mesh by the change that r²SCAN shows between the two. In HSE06, where we tested it, that leaves an error of about 2 meV per atom in an insulator, and up to 20 in a metal. Where both functionals give a crystal no moments and a gap of over 0.15 eV, and r²SCAN shows that the coarser mesh displaces its structure, that is corrected in the same way.", "caveats": ["Spin–orbit coupling, which is left out, may narrow this gap. In our tests on 257 tellurides, pooled over methods from PBE and r²SCAN to hybrids and G₀W₀, it took 0.2 eV off the gap in the median, and up to 0.6.", "HSEsol keeps HSE06's screening length, which HSE06's authors chose partly by its agreement with 13 solids' measured band gaps, and this crystal may have been among them."]}, "structure": {"cell": {"a": 6.407, "c": 12.522}, "sites": [["Li", "4a", 0, 0, 0], ["In", "4b", 0, 0, 0.5], ["Te", "8d", 0.2442, 0.25, 0.125]], "relaxed_in": "HSEsol", "starting_structure": "a calculated one from the Materials Project", "before_relaxation": {"space_group": "I-42d", "cell": {"a": 6.487, "c": 12.648}, "sites": [["Li", "4a", 0, 0, 0], ["In", "4b", 0, 0, 0.5], ["Te", "8d", 0.2435, 0.25, 0.125]]}}, "values": {"volume_Å3_per_atom": 32.13, "density_g_per_cm3": 4.87, "formation_energy_eV_per_atom": -0.739, "band_gap_eV": 2.31, "least_direct_gap_eV": 2.31, "magnetic_order": "none"}, "notes_on_the_results": {"notes": ["Relaxed LiInTe₂: space group I-42d, 8 atoms in the primitive cell, 32.13 Å³ per atom, 4.87 g/cm³", "Neighbours: Li has 4 Te at 2.73 Å [LiTe₄ tetrahedron]. In has 4 Te at 2.78 Å [InTe₄ tetrahedron]. Te has 2 Li at 2.73 Å and 2 In at 2.78 Å.", "Formation energy: −0.739 eV per atom, from bcc Li (space group Im-3m), tetragonal In (space group I4/mmm) and trigonal Te (space group P3_121).", "Magnetism: no moments.", "r²SCAN had relaxed the crystal to 33.40 Å³ per atom.", "Band gap (HSEsol): 2.31 eV, direct, at Γ. Spin–orbit coupling, which is left out, may narrow this gap. In our tests on 257 tellurides, pooled over methods from PBE and r²SCAN to hybrids and G₀W₀, it took 0.2 eV off the gap in the median, and up to 0.6. On this structure r²SCAN's gap is 2.06 eV, and direct."]}, "run_times": {"this_calculation": ["r²SCAN single point, 6 runs (8 atoms): from 4 s (16 k-points) to 11 s (32 k-points, spin-polarised) on 4 vCPUs, summing to 46 s.", "r²SCAN relaxation, 3 runs (8 atoms): from 6 s (16 k-points, 5 steps) to 19 s (147 k-points, 6 steps) on 4 vCPUs (AMD EPYC), summing to 40 s.", "HSEsol relaxation (8 atoms, 16 k-points, 5 steps): 2.4 min on 16 vCPUs (AMD EPYC).", "HSEsol single point (8 atoms, 16 k-points): 46 s on 16 vCPUs (AMD EPYC).", "r²SCAN single point with band energies, 2 runs (8 atoms, 32 k-points): 5 s (bands at 3 k-points) and 9 s (bands at 39 k-points) on 4 vCPUs (AMD EPYC).", "HSEsol single point with band energies (8 atoms, 32 k-points, bands at 1 k-point): 39 s on 16 vCPUs (Intel Xeon).", "Together these used 67 vCPU-minutes."]}}